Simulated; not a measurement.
{"formula": "C3H3BrN2", "space_group": "P2_1/c", "property": "band gap", "method": {"name": "HSE06, without phonons or spin–orbit coupling, but for the values that name the coupling", "program": "dft", "known_error": "In our tests on crystals of molecules or rare-gas atoms, HSE06's gap was 2 to 4.6 eV narrower than our G₀W₀'s and 3.8 narrower than one measured band gap, though 0.3 above one edge of absorption."}, "notes": ["HSE06's band edges were sought on its k-mesh, at points where the ground state's bands lie at or near their edges, and where its own levels pointed to a narrower gap. So a place that symmetry doesn't fix is usually taken from those bands, and is only rough.", "Coordinates of k are in the reciprocal axes of the conventional cell."], "values": {"band_gap_eV": 5.22, "gap_type": "indirect", "valence_top_at": "Γ", "conduction_bottom_at": "zone-boundary point k = (0.5, 0, 0)", "least_direct_gap_eV": 5.29, "least_direct_gap_at": "near k = (0.11, 0, −0.57)", "band_gap_with_spin_orbit_eV": 5.21}, "structure": {"cell": {"a": 3.807, "b": 12.314, "c": 9.811, "beta": 107.21}, "sites": [["C", "4e", -0.0014, 0.2228, 0.0704], ["C", "4e", 0.2253, 0.1259, 0.5141], ["C", "4e", 0.2389, 0.1265, 0.6551], ["H", "4e", 0.0442, 0.2502, 0.3586], ["H", "4e", 0.1273, 0.6436, 0.4415], ["H", "4e", 0.3112, 0.0681, 0.4482], ["N", "4e", 0.0696, 0.2232, 0.4622], ["N", "4e", 0.098, 0.22, 0.6905], ["Br", "4e", 0.4422, 0.0188, 0.791]], "relaxed_in": "r²SCAN+rVV10", "starting_structure": "a measured one from the Crystallography Open Database"}, "ground_state": {"method": "r²SCAN+rVV10", "program": "dft", "energy_above_hull_meV_per_atom": 301, "band_gap_eV": 4.31, "magnetic_order": "none"}, "notes_on_the_results": {"notes": ["The gap with spin–orbit coupling is HSE06's, less the 0.01 eV that the coupling takes from the gap in r²SCAN on this structure.", "The remaining notes are on the crystal's structure and ground state.", "Its volume ends 6% smaller than in the measured structure from which it began. The calculation leaves out thermal and zero-point expansion."]}, "run_times": {"this_property": ["HSE06 single point with band energies (36 atoms, 12 k-points, bands at 5 k-points): 13 s on 16 vCPUs (AMD EPYC).", "r²SCAN single point (36 atoms, 20 k-points): 21 s on 4 vCPUs (Intel Xeon).", "r²SCAN single point (36 atoms, 84 k-points): 7 s on 16 vCPUs (AMD EPYC).", "r²SCAN single point with band energies, 3 runs (36 atoms, 20 k-points): from 4 s (bands at 10 k-points) to 11 s (bands at 80 k-points) on 16 vCPUs (AMD EPYC), summing to 22 s.", "r²SCAN+SOC single point with band energies (36 atoms, 20 k-points, with a search for the band edges over many further k-points): 14 s on 16 vCPUs (AMD EPYC).", "Together these used 16 vCPU-minutes.", "Of these, the runs added for a study of the band edges with spin–orbit coupling (methods run: r²SCAN, r²SCAN+SOC) used 13 vCPU-minutes.", "A calculation may also rest on runs that weren't added for it."]}}